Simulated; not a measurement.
{"formula": "LaGdCu2O2Te2", "space_group": "P4mm", "property": "refractive index and optical absorption", "method": {"name": "r²SCAN by independent particles, moved to HSE06's gap, without excitons, local fields, phonons or spin–orbit coupling", "program": "dft", "known_error": "We have no test on magnets, and in our tests on 54 other crystals with direct gaps over 1.2 eV, it missed the refractive index measured below the gap by 3% on average."}, "notes": ["The onsets share the error of HSE06's gap. In our tests on 80 compounds of Cu or Ag, HSE06 missed the measured gap by 0.35 eV on average, and was usually too narrow.", "The remaining notes are on the crystal's structure and ground state.", "The gap in r²SCAN is typically 20 to 30% too narrow, by our tests.", "With spin–orbit coupling a gap in r²SCAN is usually too narrow, so it needn't be nearer the real one than the gap without.", "r²SCAN can choose the wrong magnetic order, or give one to a crystal that really has none."], "caution": "Some of these results are doubtful; see the notes after them.", "values": {"refractive_index_at_long_wavelengths": 2.79, "electronic_permittivity": 7.78, "refractive_index_at_589_nm": 3.11, "refractive_index_at_589_nm_by_polarisation": {"across c": 3.15, "along c": 3.03}, "birefringence_at_long_wavelengths": 0.05, "birefringence_at_589_nm": 0.124, "abbe_number": null, "onset_of_direct_absorption_at_1_per_μm_eV": 2.3, "onset_above_band_gap_eV": 0.17, "onset_of_direct_absorption_at_10_per_μm_eV": 3.15, "direct_absorption_at_589_nm_per_μm": 0, "efficiency_of_an_ideal_solar_cell_0.5_μm_thick_by_direct_absorption_percent": 15.8}, "structure": {"cell": {"a": 4.099, "c": 9.388}, "sites": [["La", "1a", 0, 0, 0], ["Gd", "1b", 0.5, 0.5, 0.2443], ["Cu", "2c", 0.5, 0, 0.6214], ["O", "2c", 0.5, 0, 0.1308], ["Te", "1a", 0, 0, 0.4431], ["Te", "1b", 0.5, 0.5, 0.7991]], "relaxed_in": "r²SCAN", "starting_structure": "a calculated one from the Open Quantum Materials Database"}, "ground_state": {"method": "r²SCAN", "program": "dft", "energy_above_hull_meV_per_atom": 29, "magnetic_order": "antiferromagnetic"}, "notes_on_the_results": {"notes": ["Every transition is moved up by 0.60 eV, which makes the least direct gap 2.13 eV, as in HSE06. That is also its band gap.", "The transition across r²SCAN's least direct gap is weak: its Kane energy 2|p|²/m is 0.01 eV, as a mean over polarisations (0.02 across c and 0.00 along c). That is summed over the 2 transitions within about 0.03 eV of the lowest. The first transition at that point whose mean Kane energy is 1 eV or more lies 0.32 eV higher.", "Some polarisation reaches 1 per μm at 2.28 eV, and at 2.47 eV all of them do, a spread of 0.19 eV. By axis, it is first reached at 2.28 eV across c and 2.47 eV along c.", "Up to 9 eV, the mean ε₂, smoothed by 0.1 eV, has peaks of 12 at 4.0 eV and 11 at 6.8 eV.", "The mean index rises by 0.2556 from 656 to 486 nm, for an Abbe number of 8.3, which doesn't count, since the crystal absorbs at or near those wavelengths.", "Sunlight (AM1.5G) offers 11.9 mA/cm² above the band gap of 2.13 eV, of which a film 500 nm thick on a mirror, with no reflection at its front, absorbs 9.4. With only the radiative loss of a perfect absorber with that gap, a film's efficiency would be 15.8%.", "In a magnet one shift for all transitions is crude, and those within an ion's own shell, which colour many such crystals, are missing. If p, d or f levels of Te form a band edge, spin–orbit coupling mixes them, which can brighten a weak or forbidden transition, though not one that parity forbids, and can shrink the spread between polarisations. r²SCAN misplaces the f levels of La and Gd, so the transitions from or to them are unreliable.", "Spin–orbit coupling, which is left out, narrows the band gap by an estimated 0.20 eV, and may move the onsets by as much. The absorption at 589 nm could then be much stronger."]}, "run_times": {"this_property": ["HSE06 single point (16 atoms, 32 k-points, spin-polarised): 39 s on 16 vCPUs (AMD EPYC).", "r²SCAN single point with independent-particle optics (16 atoms, 128 k-points, 221 bands, k·p interpolation between the k-points, spin-polarised): 8.1 min on 4 vCPUs (Intel Xeon).", "r²SCAN single point with independent-particle optics (16 atoms, 128 k-points, 1 k-point for the optics, 74 empty bands, spin-polarised): 7.0 min on 4 vCPUs (Intel Xeon).", "Together these used 71 vCPU-minutes."]}}